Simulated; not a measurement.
{"formula": "Sb2SeSI2", "space_group": "Pm", "property": "orbital make-up of the electronic states", "method": {"name": "r²SCAN+rVV10, with Löwdin's projections of the states", "program": "our DFT code", "known_error": "In our tests on 61 crystals, our DFT code and VASP agreed within 0.05 eV on a centre and 1 point on a share nine times in ten, but another choice of orbitals often changes a share by 10 to 60% of itself, and typically moves a centre by 0.1 eV, or by 0.3 for an early metal's d and 0.7 for a metal's p."}, "notes": ["Our DFT code projects the states on free atoms' orbitals, made orthogonal by Löwdin's method, and our own script averages over energy, so counts and shares are approximate.", "A shell's centre is the mean energy of the middle 80% of its filled states, over all its element's atoms, and its marks are the means around their 10% and 90% points. Its count includes its share of the bonds, so a formally empty shell has one too.", "Energies are from the valence-band top, and states are counted down to −17 eV. A shell may have gaps between its marks, so its centre is a mean and needn't be a level. Weight in a distant band can pull a mark far out, and the centre too.", "The shares of the highest filled and the lowest empty state are means over any states that are degenerate with them. Those within 0.3 eV can differ, since a flatter band nearby can outweigh that state.", "The rest of the states lies in shells that aren't named, such as most elements' outer s, or in no orbital, as between the atoms.", "These states are calculated without spin–orbit coupling, which would split I 5p, Sb 5p and Se 4p.", "The remaining notes are on the crystal's structure and ground state.", "The gap in r²SCAN+rVV10 is typically 20 to 30% too narrow, by our tests.", "With spin–orbit coupling a gap in r²SCAN+rVV10 is usually too narrow, so it needn't be nearer the real one than the gap without."], "caution": "The crystal's structure or ground state is in some doubt; see the notes after the results.", "structure": {"cell": {"a": 8.259, "b": 4.126, "c": 5.736, "beta": 91.91}, "sites": [["Sb", "1a", 0, 0, 0], ["Sb", "1b", 0.3947, 0.5, 0.1085], ["Se", "1a", 0.2256, 0, 0.3261], ["S", "1b", 0.1666, 0.5, 0.818], ["I", "1a", 0.5528, 0, 0.7721], ["I", "1b", 0.8363, 0.5, 0.326]], "relaxed_in": "r²SCAN+rVV10", "starting_structure": "a calculated one from the Open Quantum Materials Database"}, "values": {"filled_shells": {"Sb 5s": {"electrons_per_atom": 1.9, "centre_eV": -8.28, "lower_mark_eV": -12.6, "upper_mark_eV": -1.5}, "Sb 5p": {"electrons_per_atom": 2.4, "centre_eV": null, "lower_mark_eV": null, "upper_mark_eV": -1.5}, "Se 4p": {"electrons_per_atom": 4.3, "centre_eV": -2.62, "lower_mark_eV": null, "upper_mark_eV": -0.7}, "S 3p": {"electrons_per_atom": 4.5, "centre_eV": -2.88, "lower_mark_eV": null, "upper_mark_eV": -0.9}, "I 5p": {"electrons_per_atom": 5.3, "centre_eV": -1.89, "lower_mark_eV": -3.9, "upper_mark_eV": -0.7}}, "shares_within_0.3_eV_of_the_valence_band_top_percent": {"I 5p": 38, "Se 4p": 33, "Sb 5s": 11, "S 3p": 8, "Sb 5p": 8, "the rest": 2}, "shares_within_0.3_eV_of_the_conduction_band_bottom_percent": {"Sb 5p": 61, "I 5p": 12, "Se 4p": 8, "S 3p": 6, "Sb 5s": 3, "the rest": 11}, "shares_of_the_highest_filled_state_percent": {"Se 4p": 36, "I 5p": 35, "S 3p": 11, "Sb 5s": 11, "Sb 5p": 6, "the rest": 2}, "shares_of_the_lowest_empty_state_percent": {"Sb 5p": 65, "Se 4p": 11, "S 3p": 8, "I 5p": 4, "Sb 5s": 2, "the rest": 10}}, "ground_state": {"method": "r²SCAN+rVV10", "program": "our DFT code", "energy_above_hull_meV_per_atom": 34, "magnetic_order": "none"}, "notes_on_the_results": {"notes": ["Part of Sb 5p lies far down, among the s bands, which pull its lower mark down to −10.8 eV, and can pull its centre too, which comes out at −3.95 eV, so neither is given as a value.", "Part of Se 4p lies far down, among the s bands, which pull its lower mark down to −6.2 eV, so that isn't given as a value.", "Part of S 3p lies far down, among the s bands, which pull its lower mark down to −6.4 eV, so that isn't given as a value.", "The remaining notes are on the crystal's structure and ground state.", "The crystal's relaxation moved far from the starting structure."]}, "run_times": {"this_property": ["Our DFT code, r²SCAN+rVV10 single point with density of states (6 atoms, 90 k-points, 980-point k-mesh for the density of states): 21 s on 16 vCPUs (AMD EPYC)."]}}